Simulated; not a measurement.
{"formula": "V3W2Mo3", "space_group": "Immm", "property": "Bader charges", "method": {"name": "r²SCAN, with Bader's analysis of the density", "program": "our DFT code", "known_error": "In our tests on over 100 crystals, our DFT code's and VASP's mean charges of an element differed by 0.01 e in the median, and by about 0.3 e at most, in perchlorates, where our DFT code's match a calculation with all the electrons."}, "notes": ["Sites are numbered by element in the order of the structure's list, and are given only where an element's atoms differ by 0.05 e or more.", "A Bader charge is not an oxidation state: in a salt it's usually smaller, and in an alloy it also counts how the atoms share the space.", "Our own script averages the atoms' charges, and gives any maximum of the density on a bond between two like atoms of a non-metal or metalloid to those atoms.", "Electrons between the atoms, as in an electride, count as an atom's unless the density has a maximum there.", "The values leave out spin–orbit coupling."], "caution": "The crystal's structure or ground state is in some doubt; see the notes after the results.", "structure": {"cell": {"a": 4.347, "b": 4.398, "c": 12.354}, "sites": [["V", "2a", 0, 0, 0], ["V", "4j", 0.5, 0, 0.3778], ["W", "4i", 0, 0, 0.2485], ["Mo", "2c", 0.5, 0.5, 0], ["Mo", "4j", 0.5, 0, 0.1247]], "relaxed_in": "r²SCAN", "starting_structure": "a calculated one from the Alexandria database"}, "values": {"mean_charges_e": {"V": 0.64, "W": -0.45, "Mo": -0.34}, "charges_of_unlike_sites_e": {"V1": 0.58, "V2": 0.67, "Mo1": -0.47, "Mo2": -0.27}, "mean_basin_volumes_Å3": {"V": 11.1, "W": 17.7, "Mo": 16.5}}, "ground_state": {"method": "r²SCAN", "program": "our DFT code", "energy_above_hull_meV_per_atom": 18, "magnetic_order": "none"}, "notes_on_the_results": {"notes": ["The remaining notes are on the crystal's structure and ground state.", "Another structure of this formula, one from Alexandria in space group Immm too but with its atoms arranged differently, lies 12 meV per atom below the crystal."]}, "run_times": {"this_property": ["Our DFT code, r²SCAN single point with Bader charges (8 atoms, 768 k-points): 36 s on 4 vCPUs (AMD EPYC)."]}}